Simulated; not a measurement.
{"material": "amorphous Nb₀.₈Hf₀.₂O₂.₄ on 4H-SiC", "family": "amorphous insulators on GaN and silicon carbide", "design": {"channel": "4H-SiC", "host": "Nb", "guest": "Hf", "share": 0.2, "nitrogen": 0}, "what": "one cell of amorphous Nb₀.₈Hf₀.₂O₂.₄", "formula": "Hf6Nb24O72", "method": "Quenched from the melt with the learned potential PET-MAD, which also gave the vibrations, and relaxed with its cell in r²SCAN (our DFT code). The gap with vibrations is from one snapshot, so its difference from the gap at rest is noisy. A gap is at Γ. It passes over one filled level for every 20 anions, and up to as many empty ones that are spread over fewer than ten atoms. Our DFT code is version 0.2.0, and VASP is version 6.6.1, in our patched build r10. PET-MAD gives forces in two ways, as the gradient of its energy and by a quicker direct prediction, which needn't agree with it. This cell was quenched with the gradient, and the glasses in the method's own check against measurements with the direct forces. The optical permittivity is from r²SCAN in VASP.", "check_against_measurements": {"summary": "Barriers for holes were compared with 18 photoemission values from three groups, mostly of simple oxides on GaN. A change of insulator within one group's values was 0.63 eV off, against 1.03 eV for predicting no change, but among the metal oxides alone it was hardly better than predicting no change. Barriers for electrons failed the same check (1.6 eV off, no better than no change), and oxynitrides, the interface's own dipole and the other properties are unchecked.", "properties": {"barrier for holes": {"bar": "missed, with an error in a change of 0.63 eV, where 0.5 was allowed and predicting no change gives 1.03", "least_change_taken_as_resolved": "0.65 eV"}}, "failed": {"barrier for electrons": "an error in a change of 1.63 eV, against a bar of 0.50 and 1.60 for predicting no change"}}, "known_limit": "Against 12 measured cases on GaN and SiC, ten of this method's conduction edges were within about 0.8 eV, as often high as low. MgO's was about 3 eV too low, and that of an oxide of Al and Ti 1.5 eV too high. So a change in the barrier for electrons between insulators was no better than predicting none.", "caveats": ["By our own rule, a cell is partly crystallised if its cations' strongest Bragg peak is over half a perfect crystal's. Glassy ones have 0.15 to 0.4 of it, and some lie between.", "The hybrid's gaps of these glasses can miss those of real films by about 2 eV either way. Silica's is 9.9 eV against a measured 8.9 (Afanas'ev and Stesmans, 2000), and MgO's barriers on GaN are 2.3 eV for holes and 0.1 for electrons, against a measured 1.2 and 2.8 (Supardan and colleagues, 2019)."], "quench_ps": 13.8, "partly_crystallised": false, "density_g_cm3": 4.406, "optical_permittivity_zz": 3.831, "gap_ev": {"r2scan": 3.447, "hse06": 4.482, "dielectric_dependent_pbe0": 5.347, "dielectric_dependent_pbe0_with_vibrations": 5.163}, "cations": {"Hf": {"anions_around": 6.0, "median_bond_angstrom": 2.089}, "Nb": {"anions_around": 5.375, "median_bond_angstrom": 1.947}}, "largest_force_left_ev_angstrom": 0.039, "structure_from_learned_potential": {"lattice_angstrom": [[11.93, 0.0, 0.0], [0.0, 11.93, 0.0], [0.0, 0.0, 11.93]], "sites_fractional": [["O", 0.3199, 0.4203, 0.4458], ["O", 0.5773, 0.1557, 0.0566], ["O", 0.0051, 0.3995, 0.7722], ["O", 0.4986, 0.8063, 0.9042], ["Nb", 0.6787, 0.4683, 0.882], ["O", 0.0877, 0.0027, 0.4759], ["O", 0.6554, 0.4599, 0.7329], ["O", 0.0361, 0.1212, 0.2517], ["O", 0.1721, 0.8017, 0.5931], ["Nb", 0.917, 0.3457, 0.9025], ["Hf", 0.7399, 0.1323, 0.9973], ["Nb", 0.0537, 0.5145, 0.6779], ["O", 0.1922, 0.5425, 0.3211], ["O", 0.0068, 0.9579, 0.7396], ["Hf", 0.3255, 0.1425, 0.7556], ["O", 0.5571, 0.39, 0.9609], ["O", 0.9104, 0.0639, 0.0502], ["Nb", 0.4214, 0.9574, 0.5342], ["O", 0.6406, 0.1015, 0.2974], ["O", 0.2082, 0.9405, 0.2539], ["O", 0.9574, 0.8254, 0.9242], ["O", 0.3853, 0.2825, 0.1326], ["O", 0.9447, 0.803, 0.581], ["O", 0.2805, 0.6233, 0.5094], ["Nb", 0.3546, 0.8572, 0.9139], ["O", 0.8755, 0.8315, 0.1606], ["Nb", 0.0445, 0.6096, 0.2945], ["Nb", 0.8375, 0.8015, 0.3044], ["O", 0.3111, 0.3108, 0.6839], ["O", 0.3792, 0.2187, 0.8999], ["O", 0.67, 0.2382, 0.649], ["O", 0.0817, 0.7508, 0.3669], ["O", 0.0055, 0.4556, 0.3561], ["O", 0.3977, 0.9279, 0.3851], ["Nb", 0.4775, 0.2617, 0.0087], ["Hf", 0.5725, 0.5495, 0.603], ["O", 0.1482, 0.4239, 0.5576], ["Hf", 0.2991, 0.7056, 0.6612], ["Nb", 0.399, 0.3312, 0.2862], ["Nb", 0.3341, 0.8768, 0.2288], ["O", 0.4109, 0.5667, 0.6741], ["O", 0.7109, 0.9862, 0.1018], ["Nb", 0.8386, 0.8876, 0.0004], ["O", 0.5551, 0.0415, 0.5477], ["O", 0.3195, 0.0514, 0.6007], ["Nb", 0.0072, 0.1206, 0.405], ["Nb", 0.0266, 0.1551, 0.0931], ["Nb", 0.6336, 0.0722, 0.7207], ["Nb", 0.7061, 0.2627, 0.281], ["O", 0.6397, 0.1394, 0.8558], ["O", 0.5722, 0.3232, 0.243], ["O", 0.7909, 0.9976, 0.9001], ["O", 0.6362, 0.611, 0.9018], ["O", 0.3144, 0.8457, 0.0659], ["O", 0.9609, 0.1579, 0.583], ["O", 0.4977, 0.6085, 0.4554], ["O", 0.4712, 0.9595, 0.1787], ["O", 0.7694, 0.2967, 0.9344], ["O", 0.6683, 0.2436, 0.4499], ["O", 0.0347, 0.6226, 0.1525], ["O", 0.8772, 0.6461, 0.3436], ["O", 0.4112, 0.8217, 0.6126], ["Nb", 0.315, 0.4437, 0.6122], ["Hf", 0.95, 0.7965, 0.7563], ["O", 0.7233, 0.7926, 0.9706], ["Nb", 0.3647, 0.5984, 0.378], ["O", 0.0851, 0.2499, 0.4286], ["O", 0.6112, 0.9205, 0.7542], ["O", 0.9134, 0.905, 0.3823], ["O", 0.4891, 0.3974, 0.5772], ["O", 0.154, 0.1511, 0.7455], ["O", 0.4366, 0.2317, 0.4023], ["O", 0.7187, 0.5444, 0.5085], ["O", 0.1437, 0.1057, 0.0264], ["O", 0.7892, 0.3938, 0.3316], ["O", 0.6835, 0.8479, 0.3043], ["O", 0.0199, 0.6451, 0.755], ["O", 0.7794, 0.0673, 0.6487], ["O", 0.5945, 0.6875, 0.6973], ["O", 0.8503, 0.1547, 0.4003], ["Nb", 0.0093, 0.1098, 0.7263], ["Nb", 0.7939, 0.2034, 0.5537], ["O", 0.7904, 0.7735, 0.7623], ["O", 0.4851, 0.1599, 0.6991], ["O", 0.2756, 0.7606, 0.8213], ["O", 0.8414, 0.4868, 0.902], ["Nb", 0.6425, 0.7698, 0.8191], ["O", 0.4163, 0.4862, 0.2701], ["Nb", 0.6185, 0.9734, 0.2236], ["Nb", 0.1553, 0.3942, 0.3948], ["O", 0.3462, 0.7255, 0.287], ["Hf", 0.526, 0.2371, 0.5474], ["O", 0.8527, 0.3533, 0.55], ["O", 0.2112, 0.5478, 0.7064], ["O", 0.998, 0.3092, 0.031], ["O", 0.7778, 0.22, 0.1517], ["Nb", 0.0612, 0.8445, 0.4932], ["O", 0.343, 0.9966, 0.8459], ["O", 0.2359, 0.3164, 0.2827], ["O", 0.9605, 0.5486, 0.5555], ["Nb", 0.8459, 0.4808, 0.4541], ["O", 0.9297, 0.1945, 0.8318]]}, "structure_after_r2scan": {"lattice_angstrom": [[12.166, 0.223, -0.217], [0.223, 11.65, 0.396], [-0.217, 0.396, 11.863]], "sites_fractional": [["O", 0.3203, 0.4188, 0.4401], ["O", 0.5795, 0.1451, 0.0976], ["O", 0.0288, 0.3926, 0.7747], ["O", 0.5036, 0.7873, 0.8904], ["Nb", 0.6886, 0.4567, 0.8783], ["O", 0.0917, 0.997, 0.4768], ["O", 0.6527, 0.451, 0.7317], ["O", 0.0281, 0.1199, 0.2525], ["O", 0.1616, 0.7787, 0.5866], ["Nb", 0.9296, 0.3409, 0.8935], ["Hf", 0.7347, 0.1454, 0.0203], ["Nb", 0.0678, 0.5132, 0.6772], ["O", 0.182, 0.5494, 0.318], ["O", 0.0231, 0.9436, 0.7439], ["Hf", 0.3348, 0.1372, 0.753], ["O", 0.5692, 0.3811, 0.962], ["O", 0.9016, 0.0633, 0.0483], ["Nb", 0.4044, 0.9687, 0.5243], ["O", 0.6518, 0.1071, 0.3096], ["O", 0.1977, 0.9556, 0.2105], ["O", 0.9424, 0.8318, 0.9243], ["O", 0.3987, 0.2841, 0.1234], ["O", 0.9364, 0.8104, 0.5832], ["O", 0.2849, 0.6154, 0.5092], ["Nb", 0.3625, 0.8376, 0.9103], ["O", 0.8754, 0.8319, 0.163], ["Nb", 0.0324, 0.6105, 0.2903], ["Nb", 0.841, 0.8148, 0.3107], ["O", 0.3183, 0.3077, 0.6876], ["O", 0.3843, 0.2099, 0.9004], ["O", 0.6671, 0.2265, 0.6604], ["O", 0.048, 0.7595, 0.3574], ["O", 0.004, 0.4549, 0.3581], ["O", 0.3547, 0.9373, 0.3822], ["Nb", 0.4888, 0.2502, 0.0013], ["Hf", 0.5688, 0.5459, 0.5957], ["O", 0.1561, 0.422, 0.5536], ["Hf", 0.3018, 0.7018, 0.6622], ["Nb", 0.3959, 0.333, 0.274], ["Nb", 0.3255, 0.8891, 0.2217], ["O", 0.4179, 0.5627, 0.6731], ["O", 0.7165, 0.9831, 0.1066], ["Nb", 0.8303, 0.893, 0.0029], ["O", 0.5363, 0.0393, 0.5148], ["O", 0.3208, 0.0801, 0.5892], ["Nb", 0.002, 0.1209, 0.4058], ["Nb", 0.025, 0.1425, 0.0894], ["Nb", 0.6586, 0.0824, 0.7673], ["Nb", 0.7083, 0.2727, 0.2924], ["O", 0.6099, 0.1654, 0.8939], ["O", 0.5759, 0.3367, 0.2517], ["O", 0.7683, 0.0256, 0.8955], ["O", 0.653, 0.6061, 0.8971], ["O", 0.3344, 0.8379, 0.0637], ["O", 0.9676, 0.1497, 0.5821], ["O", 0.4926, 0.6075, 0.4445], ["O", 0.4678, 0.9667, 0.196], ["O", 0.7815, 0.2929, 0.925], ["O", 0.6676, 0.2457, 0.4617], ["O", 0.0108, 0.6199, 0.1474], ["O", 0.8666, 0.6461, 0.3519], ["O", 0.398, 0.8294, 0.6145], ["Nb", 0.3247, 0.4431, 0.6055], ["Hf", 0.9474, 0.7895, 0.7595], ["O", 0.7211, 0.8063, 0.9615], ["Nb", 0.3568, 0.5964, 0.3717], ["O", 0.0876, 0.2452, 0.4233], ["O", 0.6206, 0.9294, 0.7566], ["O", 0.9074, 0.9302, 0.3818], ["O", 0.4889, 0.3904, 0.5751], ["O", 0.163, 0.1371, 0.7442], ["O", 0.4396, 0.2331, 0.3961], ["O", 0.7186, 0.5516, 0.5147], ["O", 0.1325, 0.0899, 0.017], ["O", 0.7873, 0.4047, 0.3436], ["O", 0.6916, 0.8597, 0.3021], ["O", 0.0277, 0.6394, 0.7573], ["O", 0.8005, 0.0748, 0.6795], ["O", 0.5947, 0.6896, 0.6815], ["O", 0.8489, 0.1706, 0.4072], ["Nb", 0.0209, 0.1006, 0.7293], ["Nb", 0.7982, 0.2047, 0.5647], ["O", 0.7914, 0.7617, 0.7606], ["O", 0.4981, 0.1338, 0.7075], ["O", 0.2786, 0.7449, 0.8218], ["O", 0.8498, 0.4831, 0.8776], ["Nb", 0.644, 0.7632, 0.8051], ["O", 0.4033, 0.4935, 0.2578], ["Nb", 0.6144, 0.9962, 0.2203], ["Nb", 0.1566, 0.3917, 0.3935], ["O", 0.3239, 0.7329, 0.286], ["Hf", 0.5278, 0.2186, 0.5488], ["O", 0.8483, 0.3533, 0.5691], ["O", 0.2209, 0.5398, 0.7058], ["O", 0.0021, 0.3052, 0.0324], ["O", 0.7766, 0.2353, 0.16], ["Nb", 0.0495, 0.8419, 0.4918], ["O", 0.3465, 0.9833, 0.8425], ["O", 0.2369, 0.3212, 0.278], ["O", 0.9648, 0.5475, 0.5558], ["Nb", 0.8429, 0.4943, 0.4584], ["O", 0.9467, 0.1906, 0.8318]]}, "run_times": ["r²SCAN and HSE06 on the channel's crystal in our DFT code (8 atoms): 8 s on 16 vCPUs (Intel Xeon).", "melt and quench of the insulator on the channel with PET-MAD, 10 runs (265 atoms): 871 to 1,780 s each on 16 vCPUs (AMD EPYC, Intel Xeon).", "r²SCAN relaxation of the stack in our DFT code, 10 runs (361 atoms): 284 to 570 s each on 16 vCPUs (Intel Xeon).", "melt, quench and vibrations of the glass with PET-MAD, on its energy's gradient, 6 runs (102 atoms): 3,603 to 4,443 s each on 4 vCPUs (AMD EPYC).", "r²SCAN relaxation of the glass in our DFT code, 6 runs (102 atoms): 138 to 469 s each on 16 vCPUs (AMD EPYC, Intel Xeon).", "levels of the glass in our DFT code, once with HSE06 and twice with dielectric-dependent PBE0, 6 runs (102 atoms): 282 to 791 s each on 16 vCPUs (AMD EPYC, Intel Xeon)."]}